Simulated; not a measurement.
{"formula": "Hg(PF6)Cl", "space_group": "C2", "property": "electric field gradients and quadrupole couplings", "method": {"name": "r²SCAN+rVV10", "program": "dft", "known_error": "These runs use's own PAW data, which differ from the ground state's."}, "notes": ["The gradients are for atoms at rest. Vzz is the tensor's principal value of largest size. A coupling is the size of eQVzz/h, for the isotope's tabulated quadrupole moment Q (Stone, IAEA, INDC(NDS)-0833, 2021). A site's number counts its element's sites in the structure's order.", "Spin–orbit coupling is left out, which can move the gradients at and beside Hg. In our tests it moved some heavy elements' by next to nothing, and Bi's in Bi₂Se₃ by over half.", "We haven't compared a gradient at Hg with measurement, so the known error doesn't cover it.", "The remaining notes are on the crystal's structure and ground state.", "The gap of a halide in r²SCAN+rVV10 is typically 25 to 35% too narrow, by our tests."], "values": {"sites": {"Hg": {"Vzz_1e21_V_per_m2": -33.1, "asymmetry": 0.29, "Vzz_axis": "along c", "isotope": "201Hg", "quadrupole_coupling_size_MHz": 309, "highest_NQR_line_MHz": 157}, "P": {"Vzz_1e21_V_per_m2": -0.26, "asymmetry": 0.44}, "Cl": {"Vzz_1e21_V_per_m2": 26.7, "asymmetry": 0.59, "isotope": "35Cl", "quadrupole_coupling_size_MHz": 52.8, "highest_NQR_line_MHz": 27.9}, "F1": {"Vzz_1e21_V_per_m2": 18.0, "asymmetry": 0.22}, "F2": {"Vzz_1e21_V_per_m2": 19.0, "asymmetry": 0.04}, "F3": {"Vzz_1e21_V_per_m2": 18.7, "asymmetry": 0.1}}}, "structure": {"cell": {"a": 7.534, "b": 7.757, "c": 4.512, "beta": 101.23}, "sites": [["Hg", "2a", 0, 0, 0], ["P", "2a", 0, 0.5623, 0], ["Cl", "2b", 0, 0.1084, 0.5], ["F", "4c", 0.1115, 0.7161, 0.2096], ["F", "4c", 0.1154, 0.4197, 0.2078], ["F", "4c", 0.1501, 0.567, 0.7887]], "relaxed_in": "r²SCAN+rVV10", "starting_structure": "a calculated one from the Alexandria database"}, "ground_state": {"method": "r²SCAN+rVV10", "program": "dft", "energy_above_hull_meV_per_atom": 0, "magnetic_order": "none"}, "notes_on_the_results": {"notes": ["The remaining notes are on the crystal's structure and ground state.", "The crystal's relaxation began in space group P1 with 9 atoms in the primitive cell, and ended within 0.03 Å of the higher symmetry of space group C2."]}, "run_times": {"this_property": ["r²SCAN+rVV10 single point with electric field gradients (9 atoms, 320 k-points): 32 s on 4 vCPUs (Intel Xeon)."]}}